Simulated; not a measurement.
{"formula": "Ba2CaSnSe4", "space_group": "P2/m", "property": "vacancy", "of": {"defect": "Ba vacancy", "charge": 0}, "method": {"name": "r²SCAN+rVV10 supercell, relaxed in a fixed cell", "program": "dft", "known_error": "In 25 pure metals the vacancy's energy was 0.3 eV from the measured one on average and up to 1.1 eV off, and five vacancies other than O's in compounds with a gap were 0.2 to 1.1 eV too low; no alloy or metallic compound was checked, and of magnetic compounds only two oxides, whose O vacancies were 0.3 and 0.9 eV too high."}, "notes": ["Only the neutral defect was calculated, though in a crystal with a gap a charged one may cost less.", "An element's sites are numbered in the order in which the structure lists them.", "The values leave out spin–orbit coupling.", "The remaining notes are on the crystal's structure and ground state.", "The gap in r²SCAN+rVV10 is typically 20 to 30% too narrow, by our tests."], "structure": {"cell": {"a": 7.681, "b": 4.445, "c": 7.739, "beta": 109.38}, "sites": [["Ba", "1a", 0, 0, 0], ["Ba", "1f", 0, 0.5, 0.5], ["Ca", "1e", 0.5, 0.5, 0], ["Sn", "1g", 0.5, 0, 0.5], ["Se", "2m", 0.2748, 0, 0.7617], ["Se", "2n", 0.2724, 0.5, 0.2532]], "relaxed_in": "r²SCAN+rVV10", "starting_structure": "a calculated one from the Alexandria database"}, "values": {"formation_energy_with_its_atom_put_in_its_element_eV": null, "element_as": null, "change_of_net_moment_muB": null}, "ground_state": {"method": "r²SCAN+rVV10", "program": "dft", "energy_above_hull_meV_per_atom": 75, "magnetic_order": "none"}, "notes_on_the_results": {"notes": ["Its energy isn't settled. One Se lies 9.4 Å away, about as far as the supercell reaches, yet its bond to one Sn, which is 6.3 Å from the defect, goes from 3.10 to 3.36 Å. So the distortion may be that of the defect and its copies together, and a lone one's may differ. In a supercell of 64 atoms that repeats every 12.6 Å, the calculation gave 5.18 eV for the vacancy on Ba1, against bcc Ba (space group Im-3m). The vacancy is set against the supercell relaxed without it, which lies 0.05 eV under the undistorted crystal. A lone vacancy's energy in this crystal may be very different, so nothing here counts as a value. A learned potential (PET-OMat) gave DFT its first guess. Eight further starting structures for DFT had a new bond between two of the vacancy's anions. One of those gave the lowest form, though those anions moved apart again. Its lead over the other forms may include the crystal's own gain."]}, "run_times": {"this_property": ["The learned potential PET-OMat, relaxations of a supercell with a vacancy (63 atoms, 2 defect positions): 28 s on 16 vCPUs (Intel Xeon).", "r²SCAN+rVV10 relaxation in a fixed cell, 17 runs (9 k-points): from 32 s (63 atoms, 7 steps) to 5.5 min (63 atoms, spin-polarised, 8 steps) on 16 vCPUs, summing to 35 min.", "r²SCAN+rVV10 single point, 28 runs: from 28 s to 4.8 min (both of those: 63 atoms, 9 k-points, spin-polarised) on 16 vCPUs, summing to 43 min.", "r²SCAN+rVV10 single point, 2 runs (8 atoms): 14 s (96 k-points) and 15 s (72 k-points) on 4 vCPUs (Intel Xeon).", "Together these used 21 vCPU-hours.", "Its runs, timed or not, include those on the perfect crystal, but not any shared ones behind its element's energy."]}}